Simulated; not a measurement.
{"property": "capture of carriers at a defect's level", "host": "monoclinic HfO₂", "formula": "HfO2", "space_group": "P2_1/c", "defect": "F on a site of O next to Sn on a site of Hf", "symbol": "F_O–Sn_Hf", "level": "(+1/0)", "lies_on": "site 2 of O's 2 kinds (3 Hf at a mean 2.08 Å in the crystal)", "method": "Every value is calculated by DFT, and not measured, in our plane-wave PAW DFT code. Each is under its method's name: the screened hybrid HSE06; DD-r²SCAN, which is r²SCAN with a share of 1/ε∞ = 0.22 of unscreened exact exchange; the middle-range hybrid HISS; or plain r²SCAN, whose gap is too narrow. The cell has 144 sites, on r²SCAN's lattice, with one mean-value k-point and smooth cutoffs centred on 510 eV (HSE06 and HISS) and 570 eV (DD-r²SCAN and r²SCAN). Each charge's start came from a search of many sites, shapes and spins in r²SCAN and HSE06, on an earlier build. HSE06 relaxed those starts. To find two states that a downhill path joins, one charge's structure is then given the other charge and relaxed. Each method relaxed both states at those spins, and followed each along the line through the minima, with closed shells kept unpolarised. Lower electronic states were searched for at both minima's structures, and not at the other points. The points take a looser SCF tolerance than the default, which moved a test's energy by under 0.2 meV. Where the carrier leaves its orbital on the defect, the difference of the two curves is extended as a straight line. Levels have Kumagai and Oba's correction (Phys. Rev. B 89, 195205), and count from that method's own band edges. The ions beyond the cell are added, as a second vibration that a point charge displaces, to the relaxation energies, Huang–Rhys factors, light, barriers and cross-sections. Cross-sections follow Alkauskas, Yan and Van de Walle (Phys. Rev. B 90, 075202), on each method's anharmonic curves. All take HSE06's electron–phonon coupling with the bands within 26 meV of the edge, uncorrected for the cell's charge, and a point charge's Sommerfeld factor at HSE06's harmonic mean mass. That analysis is by our own code. There is no spin–orbit coupling, dispersion term, vibrational entropy or narrowing of the gap by vibrations.", "lab_check": {"result": "This kind missed most of the marks that were set before it was compared with measurements. Only its levels passed. The figures are HSE06's, mostly for Si, Ge and GaN, and no gate oxide or silicon nitride was checked.", "levels": "Passed in HSE06 and DD-r²SCAN, and missed in the other two. 55 of 57 were found, and missed by 0.13 eV on average (10% of the gap), and by up to 0.67. DD-r²SCAN's missed by 0.13, HISS's by 0.18 and r²SCAN's by 0.28. Differences within a host missed by 0.14 eV, which is 90% of their mean size, though those over 0.2 eV had the right sign in 93% of pairs. The only three in oxides (Ga₂O₃ and ZnO) were all about 0.4 eV too shallow (34 to 71% of their depth). HSE06's gaps of GaN and AlN are 8% too narrow, and the other hybrids' 5 to 16% too wide. Oxides' gaps may be further off.", "relaxation_energies": "Missed. 20 were too large by 0.17 eV on average (53% of the measured mean), as an offset and not a factor, and the other hybrids' were larger still. In GaN about 0.07 eV of that comes from how the measured ones are defined. Changes within a host were good to 28%, and those over 0.1 eV had the right sign in 96% of pairs. Ten phonon energies were 37% too low, largely as they leave out the ions beyond the cell.", "light": "Missed. All 16 energies were too low, by 0.45 eV on average (17%; DD-r²SCAN's missed by 12% and HISS's by 11%) and by up to 1.3 in ZnO, though changes over 0.2 eV within a host all had the right sign. Ten widths in GaN were within 11% on average, but their order was unreliable.", "cross_sections": "Missed badly. 30 of 44 got a value. The 16 that release under three times their relaxation energy were off by a median factor of 10, and by up to 10⁵. The other 14 were off by a median factor of about 6,000, and by up to 10¹⁰ or more, nearly all too low, as were all 7 at attractive centres.", "barriers": "Missed. The cross-sections' own had a value for only 11, which missed by 0.02 eV on average, or as much as their size. Of the 16 classical barriers on the curves, 8 were under 0.1 eV, and the rest were 0.12 to 2.3 eV. So a high barrier or a small cross-section here doesn't show that the real capture is slow."}, "known_error": "A random sample, of 69 levels of 25 defects, was repeated in HSE06 in a cell about twice as large, at one k-point. In gaps over 2 eV the levels moved by 0.3% of the gap on average, the relaxation energies by 1.5% of their mean and the barriers by 5% of theirs. In narrower gaps those were 1.3%, 7% and 27%, the last mostly in a few cases. Cross-sections typically moved under twofold, but at worst by over 10⁵ (in Ge). By the later, fuller set of those repeats, about one in nine distances between the minima, and one in seven Huang–Rhys factors, moved by 10% or more. Searching 26 crossings in all coordinates changed their barriers by about 20% of their mean, and lowered 5 by over 0.1 eV. In a small cell, VASP's HSE06 repeated 172 sums of the two relaxation energies to 0.3% of their mean in the wider gaps, and to 0.5% in the narrower. In one more it ended in another electronic state, and was 55% higher. A barrier that rests on an extended curve is rough. Searching 61 defects again, with three times the random moves, found a lower state at 7 of their 183 stable charges (4%).", "definitions": "Q is the mass-weighted distance along the straight line from the higher charge's minimum (x = 0) to the lower's (x = 1). A charge's relaxation energy is its energy at the other's structure above its own minimum. Its phonon energy is from the cell's curvature along Q about that minimum, and its Huang–Rhys factor counts the phonons in its relaxation. A barrier on the curves is the least classical energy at which the two states meet, with the carrier at its band's edge. Tunnelling or a crossing off the line can make a real activation energy far lower, and a repulsive centre's field adds to it. Marcus's is (released − λ)²/4λ, for the mean relaxation energy λ, where the two are within twofold. A capture is inverted if it releases more than the final charge's relaxation energy. Light's energies are vertical ones, between the level and that band's edge. They're given where they lie in the gap and both charges keep the carrier on the defect, and don't show that it glows. A width is at half height, for a Gaussian. It takes one vibration along the line for all those in the cell, and so is narrower than they would give wherever soft and stiff ones both take part. A cross-section is for direct capture by many phonons alone, into one final structure, and is the coefficient over √(3kT/m), with the density-of-states mass. It leaves out capture through excited or hydrogen-like states, other vibrations, Auger capture and light, so a real one can be far larger. The carrier is taken to be in its band, though many oxides trap holes by themselves. A host's atom between the sites, with an empty site beside it, has sometimes just swung aside by about 1 Å, with its bonds whole. A small v is a vacancy.", "notes_with_values_in_HSE06_unless_they_name_another_method": ["In this host HSE06 traps a hole with no defect, about 0.11 eV from its band's edge. So a defect binds one only by as much as its level is deeper than that.", "Some of these results are doubtful; see the notes after them."], "band_gap_eV": {"HSE06": 5.72, "DD-r²SCAN": 6.58, "HISS": 6.58, "r²SCAN": 4.59}, "level_above_valence_band_eV": {"HSE06": 4.48, "DD-r²SCAN": 5.06, "HISS": 5.26, "r²SCAN": 3.71}, "distance_between_the_minima_u½Å": {"HSE06": 2.08, "DD-r²SCAN": 2.23, "HISS": 2.32, "r²SCAN": 1.94}, "longest_move_of_an_atom_Å": {"HSE06": 0.22, "DD-r²SCAN": 0.24, "HISS": 0.26, "r²SCAN": 0.19}, "part_of_each_relaxation_energy_from_ions_beyond_the_cell_eV": 0.28, "states": [{"charge": 1, "net_spin_μB": 0, "structure_in_HSE06": "One F lies on a 3-fold site of O, with 2 Hf at 2.12 to 2.16 Å, 1 Sn at 2.35 Å and 4 O at 2.49 to 2.72 Å. One Sn lies on a 7-fold site of Hf, with 6 O at 2.02 to 2.25 Å and 1 F at 2.35 Å. Those two atoms are 2.35 Å apart.", "relaxation_energy_eV": {"HSE06": 1.4, "DD-r²SCAN": 1.51, "HISS": 1.62, "r²SCAN": 1.26}, "phonon_energy_meV": {"HSE06": 51, "DD-r²SCAN": 51, "HISS": 52, "r²SCAN": 51}, "Huang_Rhys_factor": {"HSE06": 25.0, "DD-r²SCAN": 27.0, "HISS": 29.0, "r²SCAN": 23.0}}, {"charge": 0, "net_spin_μB": 1, "structure_in_HSE06": "One F lies on a 3-fold site of O, with 2 Hf at 2.13 to 2.15 Å, 1 Sn at 2.43 Å and 4 O at 2.63 to 2.69 Å. One Sn lies on a 7-fold site of Hf, with 6 O at 2.08 to 2.39 Å and 1 F at 2.43 Å. Those two atoms are 2.43 Å apart.", "relaxation_is_a_rough_one_from_an_extended_curve_in": "r²SCAN", "relaxation_energy_eV": {"HSE06": 1.13, "DD-r²SCAN": 1.18, "HISS": 1.27, "r²SCAN": 0.98}, "phonon_energy_meV": {"HSE06": 42, "DD-r²SCAN": 40, "HISS": 40, "r²SCAN": 41}, "Huang_Rhys_factor": {"HSE06": 24.0, "DD-r²SCAN": 26.0, "HISS": 28.0, "r²SCAN": 20.0}}], "electron_capture": {"reaction": "F_O–Sn_Hf(+1) + e⁻ → F_O–Sn_Hf(0)", "centre": "attractive", "energy_released_eV": {"HSE06": 1.24, "DD-r²SCAN": 1.52, "HISS": 1.32, "r²SCAN": 0.87}, "barrier_rests_on_an_extended_curve_in": "HSE06, DD-r²SCAN and r²SCAN", "barrier_on_the_curves_eV": {"HSE06": 0.0, "DD-r²SCAN": 0.05, "HISS": 0.0, "r²SCAN": 0.0}, "Marcus's_barrier_eV": {"HSE06": 0.0, "DD-r²SCAN": 0.01, "HISS": 0.0, "r²SCAN": 0.01}, "emitted_light_eV": {"HSE06": 0.11, "DD-r²SCAN": 0.34, "HISS": 0.05}, "absorbed_light_that_frees_the_carrier_eV": {"HSE06": 2.64, "DD-r²SCAN": 3.04, "HISS": 2.94, "r²SCAN": 2.13}, "doubts_on_the_cross_section": "A value over 2.7e-14 cm² passes what s-wave scattering allows at 300 K, so it only shows that the capture is very fast.", "direct_multiphonon_cross_section_at_300_K_cm²": {"HSE06": 4.7e-13, "DD-r²SCAN": 2.2e-13, "HISS": 6.3e-13, "r²SCAN": 3.7e-13}, "its_range_among_the_hybrids_in_decades": 0.5, "in_HSE06": {"coupling_eV_per_u½Å": 0.062, "coupling_taken_at": "F_O–Sn_Hf(0)", "Sommerfeld_factor_at_300_K": 10.0, "coefficient_at_300_K_cm³_per_s": 4.4e-06, "cross_section_cm²": {"150 K": 9.7e-13, "450 K": 2.9e-13}, "its_activation_energy_near_300_K_eV": -0.03}}, "hole_capture": {"reaction": "F_O–Sn_Hf(0) + h⁺ → F_O–Sn_Hf(+1)", "centre": "neutral", "energy_released_eV": {"HSE06": 4.48, "DD-r²SCAN": 5.06, "HISS": 5.26, "r²SCAN": 3.71}, "barrier_on_the_curves_eV": {"DD-r²SCAN": "over 2.5", "HISS": "over 2.5"}, "Marcus's_barrier_eV": {"HSE06": 2.04, "DD-r²SCAN": "over 2.5", "HISS": "over 2.5", "r²SCAN": 1.5}, "emitted_light_eV": {"HSE06": 3.08, "DD-r²SCAN": 3.54, "HISS": 3.64, "r²SCAN": 2.45}, "its_width_at_0_K_eV": {"HSE06": 0.63, "DD-r²SCAN": 0.64, "HISS": 0.66, "r²SCAN": 0.61}, "absorbed_light_that_frees_the_carrier_eV": {"HSE06": 5.61, "DD-r²SCAN": 6.24, "HISS": 6.52}, "doubts_on_the_cross_section": "In HSE06 the capture releases over three times its relaxation energy, where one vibration gives far too little, and other routes usually take over.", "direct_multiphonon_cross_section_at_300_K_cm²": {"HSE06": "under 1e-24", "DD-r²SCAN": "under 1e-24", "HISS": "under 1e-24", "r²SCAN": "under 1e-24"}, "in_HSE06": {"coupling_eV_per_u½Å": 0.0058, "coupling_taken_at": "F_O–Sn_Hf(+1)", "Sommerfeld_factor_at_300_K": 1.0}}, "agreement_between_methods": {"the_level_lies": {"in the gap's upper half": "HSE06, DD-r²SCAN, HISS and r²SCAN"}, "the_lower_barrier_on_the_curves_is": {"the electron's": "HSE06, DD-r²SCAN, HISS and r²SCAN"}, "the_electron's_capture_is": {"inverted": "HSE06, DD-r²SCAN and HISS", "not inverted": "r²SCAN"}, "the_hole's_capture_is": {"inverted": "HSE06, DD-r²SCAN, HISS and r²SCAN"}, "range_of_λ_among_the_hybrids_as_percent_of_its_mean": 13}, "atoms_in_HSE06": {"orbital_that_takes_the_carrier": "By Löwdin's projections at x = 0.5 and one k-point, which can make like atoms differ, it has 45% on Sn1 (mostly s), 5% on O2 (mostly p) and 5% on O1 (mostly p), and 3% on the half of the atoms that is furthest from the defect.", "bonds_and_near_distances_that_change_most_Å_from_+1_to_0": ["O4–Sn1 2.108 → 2.390", "O5–Sn1 2.174 → 2.370", "O6–Sn1 2.255 → 2.355", "O3–Sn1 2.047 → 2.138", "Hf4–O4 2.305 → 2.219", "F1–Sn1 2.352 → 2.432"], "columns": "atom | place at x = 0, in Å from the defect's middle | move to x = 1, in Å | moments at x = 0 and 1, in μB | Bader charges likewise", "nearest_atoms": ["F1 | 0.42 -0.38 1.03 | 0.01 -0.02 0.06 | 0.00 0.02 | -0.81 -0.82", "Sn1 | -0.42 0.38 -1.03 | 0.06 0.01 -0.04 | 0.00 0.40 | 2.62 2.10", "O1 | 0.73 -1.17 -1.64 | 0.04 -0.07 -0.05 | 0.00 0.07 | -1.34 -1.34", "O2 | 1.30 1.37 -0.62 | 0.11 0.02 0.01 | 0.00 0.08 | -1.34 -1.34", "O3 | -1.07 1.77 -2.39 | -0.04 0.07 -0.07 | 0.00 0.07 | -1.38 -1.38", "O4 | -1.82 -0.79 0.02 | -0.16 -0.09 0.11 | 0.00 0.07 | -1.38 -1.39", "Hf1 | 2.18 0.80 1.24 | 0.01 0.01 0.00 | 0.00 0.01 | 2.78 2.77", "Hf2 | -0.91 -1.95 1.70 | -0.03 0.01 0.00 | 0.00 0.01 | 2.79 2.79", "O5 | -1.45 1.83 0.22 | -0.11 0.10 0.05 | 0.00 0.06 | -1.39 -1.39", "O6 | -1.57 -0.73 -2.62 | -0.04 -0.06 -0.06 | 0.00 0.04 | -1.39 -1.40", "O7 | -0.10 -1.19 3.52 | -0.01 -0.01 0.02 | 0.00 0.00 | -1.36 -1.36", "O8 | 0.87 -2.92 1.92 | -0.01 -0.01 0.00 | 0.00 0.00 | -1.36 -1.36", "O9 | 0.88 2.19 1.95 | -0.01 0.00 -0.01 | 0.00 0.00 | -1.36 -1.36", "Hf3 | -2.62 -2.28 -1.40 | 0.01 0.02 0.02 | 0.00 0.01 | 2.78 2.78", "Hf4 | -3.06 0.74 1.22 | 0.01 -0.01 0.00 | 0.00 0.02 | 2.77 2.77"]}, "curves_in_HSE06": {"columns": "x | Q in u½Å | the cell's energy in eV above its own minimum, of F_O–Sn_Hf(+1) | of F_O–Sn_Hf(0). Brackets mark a point that the curve leaves out, as one charge's electrons are changing their state there or before it, and a dash one that wasn't obtained.", "points": ["-1.19 | -2.47 | 2.640 | –", "-0.91 | -1.90 | 1.433 | –", "-0.63 | -1.31 | 0.628 | –", "-0.33 | -0.69 | 0.164 | (1.314)", "0.00 | 0.00 | 0.000 | 0.844", "0.25 | 0.52 | 0.081 | 0.499", "0.50 | 1.04 | 0.307 | 0.226", "0.75 | 1.56 | 0.659 | 0.057", "1.00 | 2.08 | 1.120 | 0.000", "1.39 | 2.90 | 2.033 | 0.137", "1.82 | 3.79 | 3.256 | 0.590", "2.28 | 4.75 | 4.760 | 1.385", "2.78 | 5.79 | 6.578 | 2.581"]}, "host_crystal": {"primitive_cell_Å": ["5.1136 0.0000 -0.0068", "0.0000 5.1816 0.0000", "-0.8647 0.0000 5.2237"], "supercell_matrix": [[-1, 2, -1], [1, 2, 1], [2, -1, -1]], "nearest_image_Å": 12.4, "means_over_directions_in_r²SCAN": {"optical_permittivity": 4.55, "static_permittivity": 17.6, "mean_longitudinal_optical_phonon_meV": 83}, "masses_of_one_band_and_valley_in_HSE06": {"electron": {"density_of_states": 1.6, "harmonic_mean": 1.3}, "hole": {"density_of_states": 3.1, "harmonic_mean": 2.7}}}, "notes_on_the_results": {"notes_with_values_in_HSE06_unless_they_name_another_method": ["This F_O–Sn_Hf(0) lies 0.08 eV above the lowest that was found at that charge, and so is metastable. The level between the two charges' lowest states is at 4.40 eV from the valence band's edge.", "F_O–Sn_Hf(0) is never the lowest charge (a negative U), by at least 0.24 eV: +1 and -1 are equal at 4.17 eV from the valence band's edge."]}, "run_times": ["HSE06 relaxation and search for lower electronic states in our DFT code, 4 runs (144 atoms): 29 to 33 s each on one H100.", "HSE06 in our DFT code: both charges' relaxations, the points of both curves, and the searches for lower electronic states (144 atoms): 201 s on one H100.", "HSE06 relaxation of the perfect supercell, and band edges in the primitive cell, in our DFT code (144 atoms): 19 s on one H200.", "HSE06 electron–phonon couplings with the band edges in our DFT code (144 atoms): 169 s on one H100.", "DD-r²SCAN in our DFT code: both charges' relaxations, the points of both curves, and the searches for lower electronic states (144 atoms): 279 s on one H100.", "DD-r²SCAN relaxation of the perfect supercell, and band edges in the primitive cell, in our DFT code (144 atoms): 26 s on one H200.", "HISS in our DFT code: both charges' relaxations, the points of both curves, and the searches for lower electronic states (144 atoms): 270 s on one H100.", "HISS relaxation of the perfect supercell, and band edges in the primitive cell, in our DFT code (144 atoms): 49 s on one H200.", "r²SCAN in our DFT code: both charges' relaxations, the points of both curves, and the searches for lower electronic states (144 atoms): 1,186 s on 32 vCPUs (AMD EPYC 9755).", "r²SCAN relaxation of the perfect supercell, and band edges in the primitive cell, in our DFT code (144 atoms): 21 s on 32 vCPUs (AMD EPYC)."]}